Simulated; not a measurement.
{"formula": "Mg6Pd2Bi", "space_group": "Immm", "property": "optical response and colour of a metal", "method": {"name": "r²SCAN", "program": "dft", "known_error": "In our tests on 21 metals, its reflectance near 633 nm missed the measured one by 4 percentage points in the median, but by 19 to 28 in copper, TiN and AuAl₂, and in an earlier test by 38 in VN."}, "notes": ["The spectrum is that of independent particles, without local fields or spin–orbit coupling. The free electrons' damping isn't calculated, but taken as 0.1 eV. The transitions between bands are smeared by 0.1 eV, and their lifetimes, which would smooth peaks and dips, are left out.", "A reflectance is a flat surface's at normal incidence, and the colour is that of its mirror reflection in daylight. They and ε are means over polarisations. The film is free-standing and has that mean ε, and the sunlight is AM1.5G. The sphere is far smaller than the wavelength, and a value for a range is a mean over photon energy.", "The lowest plasmon is taken as the first energy at which ε₁ rises through zero with an ε₂ under 2, or under 5 if that zero is sharp. The strongest peak of energy loss can lie far higher. Over 8 eV ε₁ often grazes zero, so the plasmon can be many eV wide, and another zero could have counted. Its energy hasn't been tested against measurement."], "values": {"unscreened_plasma_energy_of_free_electrons_eV": 3.99, "least_unscreened_plasma_energy_over_polarisations_eV": 3.76, "polarisation_of_plasmon_and_onset": "along c", "lowest_plasmon_eV": 10.82, "interband_onset_eV": null, "reflectance_percent": {"450 nm": 63, "550 nm": 70, "633 nm": 70, "650 nm": 71}, "permittivity_at_633_nm": {"ε1": -14, "ε2": 17}, "interband_ε2": {"0.5 eV": 96, "0.75 eV": 68, "1 eV": 52, "1.25 eV": 40, "1.5 eV": 27, "2 eV": 17, "3 eV": 8.7, "5 eV": 3.4}, "plasmonic_quality_−ε1/ε2_at_633_nm": 0.78, "colour_CIELAB": {"L*": 87, "a*": -2, "b*": 5, "C*": 6}, "sunlight_absorbed_by_an_opaque_piece_percent": 28, "daylight_through_a_10_nm_film_percent": 26, "width_of_hyperbolic_range_eV": 0.0, "absorption_of_a_small_sphere_in_water_um2_per_um3": {"400 to 700 nm": 19, "700 to 1350 nm": 3.4}, "mean_interband_ε2_from_800_to_2500_nm": 54}, "structure": {"cell": {"a": 8.879, "b": 8.898, "c": 9.694}, "sites": [["Mg", "8l", 0, 0.1926, 0.1611], ["Mg", "8m", 0.2768, 0, 0.2491], ["Mg", "8n", 0.3196, 0.2926, 0], ["Pd", "4e", 0.1648, 0, 0], ["Pd", "4i", 0, 0, 0.3614], ["Bi", "2b", 0, 0.5, 0.5], ["Bi", "2d", 0.5, 0, 0.5]], "relaxed_in": "r²SCAN", "starting_structure": "a calculated one from the Alexandria database"}, "ground_state": {"method": "r²SCAN", "program": "dft", "energy_above_hull_meV_per_atom": 90, "magnetic_order": "none"}, "notes_on_the_results": {"notes": ["The free electrons' plasma energy is 3.99 eV (3.8 along a, 3.8 along b and 4.3 along c). The plasmon is given for light polarised along c, where the crystal conducts best. With the transitions between bands, the lowest plasmon lies at 10.82 eV, where that polarisation's ε₁ rises through zero and ε₂, with the free electrons' part, is 0.85.", "For light polarised along c, the ε₂ of the transitions between bands is already over 1 at 0.3 eV, the lowest energy that is looked at, so no onset is given. A clear window, in which it stays under 1 just above the plasmon, is looked for only where the plasmon lies under 5 eV.", "The absorption of a small sphere of it in water has no strong, clear peak between 0.5 and 5 eV, but rises to 156 μm² per μm³ by 5 eV. The sphere's plasmon needs ε₁ near −3.5 and a small ε₂."]}, "run_times": {"this_property": ["r²SCAN single point with independent-particle optics (18 atoms, 192 k-points, 48-point k-mesh for the optics, 241 bands, k·p interpolation between the k-points): 87 s on 16 vCPUs (Intel Xeon)."]}}